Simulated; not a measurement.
{"formula": "Ce2Zn17", "space_group": "P6_3/mmc", "property": "relaxed structure and formation energy", "method": {"name": "r²SCAN", "program": "dft", "known_error": "On alloys and other crystals with few anions or none in our tests, it missed measured formation enthalpies by 0.05 eV per atom and volumes by 1.5% on average. Its competing phases and elements may have used any of our builds. Put on one zero, their energies agreed within 0.13 meV per atom in nine of ten, but about one magnetic run in fifty ended in another state."}, "notes": ["A learned potential took the relaxation's first steps, and DFT finished it. No distortion of lower symmetry was looked for, except any that an order of spins or orbitals brings, so the crystal may be unstable against one.", "The hull is built from a list of measured and predicted phases of these elements, in the same method. Most of those were relaxed by a learned potential and then loosely by DFT, which in a few left the potential's cell as it was.", "The states at the Fermi level are averaged over about 0.1 eV.", "A label such as Ce1 counts that element's sites, in the structure's order.", "The formation energy is relative to fcc Ce and hcp Zn.", "r²SCAN leaves the 4f electron of trivalent Ce at the Fermi level, which can make an insulator a metal. A partly filled 4f shell has several states in r²SCAN, and a calculation can end in one that is up to 0.1 eV per atom above the lowest.", "r²SCAN can give a metal moments that are too large, or that the real one lacks, and can choose the wrong order.", "The moment on Ce is the spin alone, without the orbital moment, which opposes the spin and is usually larger."], "caution": "Some of these results are doubtful; see the notes after them.", "values": {"formation_energy_eV_per_atom": -0.278, "energy_above_hull_meV_per_atom": 0, "cohesive_energy_eV_per_atom": 2.01, "band_gap_eV": 0.0, "states_at_fermi_level_per_eV_per_atom": 0.34, "unenhanced_sommerfeld_coefficient_mJ_per_K2_per_mol_of_atoms": 0.8, "density_g_per_cm3": 7.64, "volume_Å3_per_atom": 15.92, "magnetic_order": "antiferromagnetic", "kind_of_order_is_decided_in_this_method": false, "net_moment_μB_per_formula_unit": 0.0, "dimensions_of_bonding": 3, "is_polar": false, "nearest_neighbours_Å": {"Zn–Zn": 2.54, "Ce–Zn": 3.08}, "neighbours": {"Ce1": "18 Zn (6 at 3.16, 6 at 3.23 and 6 at 3.44 Å)", "Ce2": "20 Zn at 3.08 to 3.38 Å", "Zn1": "13 Zn at 2.56 to 2.91 Å and 1 Ce at 3.08 Å", "Zn2": "10 Zn (4 at 2.58, 4 at 2.62 and 2 at 2.73 Å) and 2 Ce at 3.38 Å [icosahedron]", "Zn3": "10 Zn at 2.57 to 2.91 Å and 2 Ce at 3.16 and 3.20 Å [distorted icosahedron]", "Zn4": "9 Zn at 2.54 to 2.85 Å and 3 Ce (1 at 3.23, 1 at 3.33 and 1 at 3.44 Å) [distorted icosahedron]"}, "lowest_mixture_of_other_formulas": [{"formula": "Ce3Zn22", "space_group": "I4_1/amd", "share_of_atoms": 0.598, "formation_energy_eV_per_atom": -0.291, "structure_is_from": "the Materials Project"}, {"formula": "CeZn11", "space_group": "I4_1/amd", "share_of_atoms": 0.402, "formation_energy_eV_per_atom": -0.25, "structure_is_from": "the Materials Project"}], "energy_above_that_mixture_meV_per_atom": -4}, "measured": ["Measured on Ce2Zn17 (R-3m): Sommerfeld coefficient 8.42 mJ/(K²·mol of atoms) (linear term extracted from paramagnetic state above 5 TN, specific heat).", "Measured on Ce2Zn17 (R-3m): band gap 0 eV (a metal, no gap).", "Measured on Ce2Zn17 (R-3m): volume 16.68 Å³/atom (diffraction)."], "structure": {"cell": {"a": 8.944, "c": 8.73}, "sites": [["Ce", "2b", 0, 0, 0.25], ["Ce", "2c", "1/3", "2/3", 0.25], ["Zn", "4f", "1/3", "2/3", 0.6032], ["Zn", "6g", 0.5, 0, 0], ["Zn", "12j", 0.3728, 0.0429, 0.25], ["Zn", "12k", 0.1625, 0.325, 0.0186]], "relaxed_in": "r²SCAN", "before_relaxation": {"source": "a calculated one from the Materials Project", "space_group": "P6_3/mmc", "cell": {"a": 8.987, "c": 8.808}, "sites": [["Ce", "2b", 0, 0, 0.25], ["Ce", "2c", "1/3", "2/3", 0.25], ["Zn", "4f", "1/3", "2/3", 0.6007], ["Zn", "6g", 0.5, 0, 0], ["Zn", "12j", 0.3702, 0.0404, 0.25], ["Zn", "12k", 0.162, 0.324, 0.0221]]}}, "notes_on_the_results": {"notes": ["Another structure of this formula, a measured one (COD 1525289) in space group R-3m, lies 1 meV per atom below the crystal, which counts as a tie, and has nearly the same volume.", "The relaxed crystal is itself among the listed phases, one from the Materials Project, and the Materials Project or the COD lists a sample in its space group.", "The magnetic order is undecided, since the states that were compared may fill their orbitals differently.", "Relaxing the crystal in its magnetic order failed or led to another order, so its structure is not its own minimum."]}, "run_times": {"relaxation_and_ground_state": ["The learned potential PET-MAD, first guess at the structure, which DFT may not use (38 atoms): 9 s on 4 vCPUs (AMD EPYC).", "r²SCAN single point (38 atoms, 3×3×3 k-mesh, spin-polarised): 7.5 min on 4 vCPUs (Intel Xeon).", "r²SCAN single point, 11 runs (spin-polarised): from 3.6 min to 42 min (both of those: 38 atoms, 5×5×5 k-mesh, light settings) on 16 vCPUs (Intel Xeon), summing to 2.0 h.", "r²SCAN single point, 7 runs (76 atoms, spin-polarised): from 12 min (90 k-points, light settings) to 3.8 h (108 k-points, light settings) on 32 vCPUs (Intel Xeon), summing to 9.1 h.", "r²SCAN relaxation (38 atoms, 5×5×5 k-mesh, spin-polarised, 4 steps): 8.5 min on 16 vCPUs (Intel Xeon).", "r²SCAN single point, 2 runs (light settings): 11 s (38 atoms, 5×5×5 k-mesh) and 7.9 min (76 atoms, 108 k-points, spin-polarised) on 16 vCPUs (Intel Xeon).", "r²SCAN single point, with its SCF unconverged, 3 runs (76 atoms, spin-polarised, light settings): from 16 min (75 k-points) to 52 min (90 k-points) on 16 vCPUs (Intel Xeon), summing to 95 min.", "r²SCAN single point, with its SCF unconverged (76 atoms, 96 k-points, spin-polarised): 51 min on 32 vCPUs (Intel Xeon).", "r²SCAN relaxation, with its SCF unconverged, 2 runs (76 atoms, 45 k-points, spin-polarised): 55 min to 3.4 h each on 16 vCPUs (Intel Xeon).", "r²SCAN relaxation, out of memory (76 atoms, 45 k-points, spin-polarised): 7 s on 32 vCPUs (Intel Xeon).", "r²SCAN single point, out of memory (76 atoms, 96 k-points, spin-polarised): 2 s on 32 vCPUs (Intel Xeon).", "r²SCAN single point with band energies, with its SCF unconverged, 2 runs (76 atoms, 96 k-points, bands at 83 k-points, spin-polarised): 29 min to 1.9 h each on 32 vCPUs (Intel Xeon).", "r²SCAN single point with band energies (76 atoms, 96 k-points, bands at 83 k-points, spin-polarised): 2.0 h on 32 vCPUs (Intel Xeon).", "Together these used 591 vCPU-hours."]}}